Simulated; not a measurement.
{"formula": "Cs2CrPu2Se6", "space_group": "C2/m", "property": "electric field gradients and quadrupole couplings", "method": {"name": "r²SCAN+rVV10", "program": "dft", "known_error": "In our tests on 74 crystals, none a known magnet or with a U, 83 quadrupole couplings lay typically 10% from the measured ones, but small ones can be far off, and in four salts with nearly degenerate d orbitals Fe's Mössbauer splittings were mostly 1.6 to 3 times too large."}, "notes": ["The gradients are for atoms at rest. Vzz is the tensor's principal value of largest size. A coupling is the size of eQVzz/h, for the isotope's tabulated quadrupole moment Q (Stone, IAEA, INDC(NDS)-0833, 2021). A site's number counts its element's sites in the structure's order.", "Spin–orbit coupling is left out, which can move the gradients at and beside Pu. In our tests it moved some heavy elements' by next to nothing, and Bi's in Bi₂Se₃ by over half.", "The gradients are those of the magnetic state, whose order, uneven filling of the orbitals or slight distortion can give a site a gradient or an asymmetry that the structure's symmetry forbids. Where it makes a site's atoms differ, the largest is given. An NQR line leaves out the hyperfine field of that order, which would split it.", "The remaining notes are on the crystal's structure and ground state.", "A partly filled 5f shell has several states in r²SCAN, and a calculation can end in one that is up to 0.1 eV per atom above the lowest, with another gap and another ranking of the magnetic orders.", "Without a U, r²SCAN+rVV10 can turn an insulating sulfide or selenide with moments into a metal, as r²SCAN did GaV₄S₈ in our tests, though most such metals had no gap in HSE06 either.", "r²SCAN+rVV10 can give a metal moments that are too large, or that the real one lacks, and can choose the wrong order."], "caution": "Some of these results are doubtful; see the notes after them.", "structure": {"cell": {"a": 7.159, "b": 11.895, "c": 8.761, "beta": 105.74}, "sites": [["Cs", "4g", 0, 0.1752, 0], ["Cr", "2c", 0, 0, 0.5], ["Pu", "4h", 0, 0.3331, 0.5], ["Se", "4i", 0.2394, 0, 0.3223], ["Se", "8j", 0.2177, 0.1533, 0.6778]], "relaxed_in": "r²SCAN+rVV10", "starting_structure": "a calculated one from the Alexandria database"}, "values": {"sites": {"Cs": {"Vzz_1e21_V_per_m2": -12.8, "asymmetry": 0.19, "isotope": "133Cs", "quadrupole_coupling_size_MHz": 1.06, "highest_NQR_line_MHz": 0.227}, "Cr": {"Vzz_1e21_V_per_m2": -0.97, "asymmetry": 0.96, "Vzz_axis": "along c", "isotope": "53Cr", "quadrupole_coupling_size_MHz": 3.53, "highest_NQR_line_MHz": 2.01}, "Pu": {"Vzz_1e21_V_per_m2": null}, "Se1": {"Vzz_1e21_V_per_m2": 10.9, "asymmetry": 0.1}, "Se2": {"Vzz_1e21_V_per_m2": 11.3, "asymmetry": 0.22}}}, "ground_state": {"method": "r²SCAN+rVV10", "program": "dft", "energy_above_hull_meV_per_atom": 58, "magnetic_order": "ferromagnetic", "kind_of_order_is_decided_in_this_method": false}, "notes_on_the_results": {"notes": ["In 10²¹ V/m², Vzz comes out as +17.6 (asymmetry 0.10) at Pu. That isn't given as a value, since the f shell may be partly filled, and this calculation can't be relied on for which of its orbitals are filled.", "By Löwdin's projections, Cr's d orbitals hold 4.67 electrons, and dxy + dx²−y² − (dxz + dyz)/2 − dz² is −0.01, with z along the axis of Vzz. These counts move charge from anions to cations, so they compare only between sites with like neighbours, and to about 0.03 electron. A positive imbalance makes Vzz more positive, but uneven p orbitals, which aren't counted, often outweigh it.", "At Cs, Se1 and Se2, a coarser mesh of k-points may change the gradient by up to a quarter, or by 0.04 × 10²¹ V/m² where it is small.", "Where the asymmetry is near 1, Vzz's sign and axis say little.", "The remaining notes are on the crystal's structure and ground state.", "The ground state's moments on plutonium are the spins alone, without the orbital moments that spin–orbit coupling brings. The real moments on plutonium, and their order, may be quite different, or they may vanish.", "The magnetic order is undecided, since the lowest states are too close to rank with confidence.", "The ground state's Fermi level lies less than 0.1 eV above a gap of about 0.4 eV, with 1 electron between them for every 11 atoms. r²SCAN puts the filled 5f levels of plutonium too high and the empty ones too low, which can close a gap, and then makes its magnetic order unreliable."]}, "run_times": {"this_property": ["r²SCAN+rVV10 single point with electric field gradients, 2 runs (11 atoms, spin-polarised): 4.3 min (245 k-points) and 5.6 min (567 k-points) on 16 vCPUs (Intel Xeon).", "r²SCAN+rVV10 single point (11 atoms, 294 k-points, spin-polarised): 4.2 min on 16 vCPUs (Intel Xeon).", "Together these used 3.8 vCPU-hours."]}}